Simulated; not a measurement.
{"formula": "CsLiThF6", "space_group": "P312", "property": "spin–orbit splittings at the band edges", "method": {"name": "r²SCAN with spin–orbit coupling", "program": "dft", "known_error": "In our tests on 11 semiconductors with no atom heavier than tellurium, r²SCAN's split-off energies were typically 5% under the measured ones (in Carrier and Wei, arXiv:cond-mat/0403409), while its gaps are usually too narrow, and its spin splittings have had only one test against measurement (Sakano et al., arXiv:1205.3005)."}, "notes": ["The bands, and so the gap, were made self-consistent with spin–orbit coupling, with no atom moved.", "The remaining notes are on the crystal's structure and ground state.", "The gap of a halide in r²SCAN is typically 25 to 35% too narrow, by our tests.", "With spin–orbit coupling a gap in r²SCAN is usually too narrow, so it needn't be nearer the real one than the gap without."], "structure": {"cell": {"a": 5.734, "c": 6.58}, "sites": [["Cs", "1a", 0, 0, 0], ["Li", "1d", "1/3", "2/3", 0.5], ["Th", "1f", "2/3", "1/3", 0.5], ["F", "6l", 0.0207, 0.3891, 0.6807]], "relaxed_in": "r²SCAN", "starting_structure": "a calculated one from the Alexandria database"}, "values": {"r²SCAN_gap_without_the_coupling_eV": 7.02, "r²SCAN_gap_with_the_coupling_eV": 6.75, "valence_top_at": "K", "conduction_bottom_at": "Γ", "valence_spin_splitting_meV": 220, "conduction_spin_splitting_meV": 0, "conduction_spin_splitting_coefficient_α_eV_Å": 0.05}, "ground_state": {"method": "r²SCAN", "program": "dft", "energy_above_hull_meV_per_atom": 140, "magnetic_order": "none"}, "notes_on_the_results": {"notes": ["Without the coupling, neither edge is a threefold level that lies clear of the other bands, so no split-off energy is given.", "Spins at the valence edge: the band's two branches lie 221 meV apart, with their spins along [0 0 1]. The edge is a valley away from the k-points at which time reversal makes them meet, so it has no linear coefficient. Of such points the band comes nearest to the edge at M, 139 meV lower, near which its branches part by 2αk, with α of 0.52 eV Å roughly along [0 1 0] and next to nothing across it.", "Spins at the conduction edge: the band's two branches lie within 1 meV of each other. Near Γ they part by 2αk, with a linear coefficient α of 0.05 eV Å along [0 0 1] and next to nothing across it. The spins keep mostly to one axis, along [0 0 1]. Their component along it makes up 92% of their squared length, with each direction of k weighted by its splitting squared. Rashba's pattern makes up 0% of the spins' squared length, with the same weights."]}, "run_times": {"this_property": ["r²SCAN+SOC single point with band energies (9 atoms, 4×4×4 k-mesh, with a search for the band edges over many further k-points): 22 s on 16 vCPUs (Intel Xeon)."]}}